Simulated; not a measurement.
{"defect": "a dangling bond on Si, backed by two Si and one O", "passivant": "As in place of the Si", "place": "0.6 Å into the Si from interface 2, the lower (001) face of Si under Al₂O₃", "stack": "Al₂O₃ on Si(001)", "series": ["one dangling bond's passivants (at H120, a dangling bond on Si, backed by two Si and one O) in a stack of Al₂O₃ on Si(001), by the passivant"], "model": "The clean cell has 255 atoms and is 10.9 × 10.9 Å in the plane. It repeats 17 Å of Si and 15 Å of amorphous Al₂O₃, with no vacuum. The cell is a periodic stack of 17 Å of Si(001), at its own r²SCAN lattice in the plane, and 15 Å of amorphous Al₂O₃, of about 3.2 g/cm³. The channel's two faces have 24 Si–O and 4 Si–H bonds, and 2 Si–Si between their own atoms. The film has just enough oxygen to close every shell. The learned potentials NEP89 and PET-MAD melted the film and cooled it over about 110 ps, with restraints that kept the faces' chosen bonds, the layers and a small dipole, and kept it from crystallising. It was chosen from several such quenches for a clean gap and a weak field in the channel, in r²SCAN. r²SCAN made and undid 12 defects in it, to let it settle, and relaxed its atoms and its period. A real interface has many local structures, and this is only one model. The disorder of so small a cell leaves a built-in field of about 0.7 V/nm in the film, in HSE06, which shifts its levels with depth.", "method": "Plane-wave PAW DFT in our DFT code, with waves that fade out about a cutoff of 510 eV and end at 561, the one k-point (¼, ¼, ¼) and 0.01 eV of Gaussian smearing. The meta-GGA r²SCAN and the screened hybrid HSE06 each relaxed all the atoms, at a fixed lattice. The learned potential PET-MAD, which knows no charge, relaxed 11 starts of the bare defect and 28 with the passivant, and proposed their forms. Rough neutral single points, and then the relaxed states' orbitals, suggested which charges could be stable with the Fermi level between about -1.6 and 2.0 eV on HSE06's scale below. No charge past ±4 was tried, nor past ±2 in a cell that differs from the clean one only by an O atom or an added H. r²SCAN relaxed the likeliest forms, and any that were built by rule, with the charge +1, 0 or −1 when bare and 0, −1, −2, −3 or −4 with the passivant. In the end, in the model of the images, one Gaussian and its dipole were replaced, unless that gave a lower energy, by three Gaussian charges of either sign, at the defect's centre and 4 Å above and below it, which add up to its own and are fitted to the far atoms' potential. The forms were then ranked again. HSE06 relaxed the lowest of them, and further starts. Each charge's lowest state was then solved again with a free spin and a search for lower electronic states. A charge counts only if it stays at the defect, and its periodic images are removed by this study's own solution of Komsa and Pasquarello's model for layered dielectrics. The single points are only of the charges that HSE06 holds. So small a cell can't show a shallow level. A layer's band edges are calculated apart, in the same functional on a k-mesh, and lined up by the potential at its inner atoms. They are the bulk material's, and lack a thin layer's confinement, though a monolayer's are those of the lone sheet. A crystal's have r²SCAN's shift from spin–orbit coupling, which nothing else has, and a glass's lie in the tails of its bands. No energy has vibrations or temperature.", "known_errors": "Against 10 measured activation energies of H₂'s reaction with dangling bonds and of the H's loss, with zero-point terms, HSE06 was 0.35 eV off on average (16% of their size). That missed our marks, but beat predicting no change between like cases. The others' mean misses were: HISS 0.36 eV (17%), r²SCAN 0.39 eV (18%). At the Si and Ge of a channel, its barriers counted from H₂ in the gas were on average 0.33 eV too low (21%), and its energies to free an H atom 0.48 eV too high (18%). Some of the measured barriers count from H₂ dissolved in the oxide, which could move that first error by 0.1 eV (6%) either way. Those are all in Si, SiGe, SiC or SiO₂, and no other material's, passivant's or step's energy was checked. r²SCAN's anharmonic X–H stretches were on average 2.6% from 12 measured ones, some of them on free surfaces. That failed our check, as it did no better between like cases than predicting no change. Against 10 measured levels of dangling bonds at Si and SiC under SiO₂, HSE06 was 0.58 eV off on average (28% of the gap). That failed our check, as it did no better between like cases than predicting no change. On Si its +1/0 levels were on average 0.31 eV too low (28%), and its 0/−1 levels 0.13 eV too high (12%). On SiC those of a C adatom over a second-layer C, which may not be the measured centre, were 2.01 eV too high (62%). Against 46 measured levels of main-group defects in bulk crystals, placed in the middle of such stacks' channels, HSE06 gave a value for 43, and was 0.13 eV off on average (7% of the gap). That missed our marks, but beat predicting no change between like cases. Against 24 measured levels of transition metals placed likewise, HSE06 was 0.18 eV off on average (13% of the gap). That passed our check. Against 9 measured levels in insulators, which are less surely assigned, HSE06 gave a value for 7, and was 0.54 eV off on average (8% of the insulator's calculated gap), mostly too low. That missed our marks, but beat predicting no change between like cases. Against 36 measured valence offsets at insulators, HSE06 was 0.73 eV off on average (36% of their size), mostly too low. That missed our marks, but beat predicting no change between like cases. HSE06's isotropic hyperfine couplings were a median of 22% from 9 measured ones. That missed our marks, but beat predicting no change between like cases. This stack's HSE06 barrier for holes from Si into amorphous Al₂O₃, as a mean over its interfaces, is 0.44 eV (14%) under the median of 4 laboratories' measurements, which span 0.8 eV. This stack's HSE06 barrier for electrons from the valence edge of Si into amorphous Al₂O₃, as a mean over its interfaces, is 0.74 eV (22%) under the median of 2 laboratories' measurements. A 4×4 k-mesh moved r²SCAN's formation energies of seven defects by up to 0.03 eV (about 1%) in a stack on Si that is 12 Å wide, and a Si vacancy's by 0.18 eV (about 5%) in one of 11 Å. The search for forms had one round unless the method says two, and it can miss a lower one, above all in a glass. After one round, a harder search put some charge over 0.1 eV lower in r²SCAN in 18 of 70 random defects, by 0.55 eV on average (19% of those formation energies) and up to 1.3. After two, a third round did so in 8 of 50 others, by 0.47 eV on average (23% of those formation energies) and up to 1.0. A state with fewer than two unpaired electrons had our DFT code's light search for lower electronic states, and its standard one lowered none of 180 such states. In 139 defects, VASP's r²SCAN levels on the same structures differed by 0.02 eV on average (0.8% of the first layer's HSE06 gap). In 73 cases drawn at random, a wider search from another seed found a passivated form over 0.1 eV lower in r²SCAN for 21, by up to 3.44 eV (74% of its binding energy). In 69 cases, VASP's r²SCAN binding energy on the same structures differed by 0.03 eV on average (0.5%).", "notes": ["Bare: In charge 0 the atoms ended in different forms in HSE06 and r²SCAN, so part of their difference is one of structure.", "With the passivant: At a level outside the gap of Si, one of the two charges would in time give its carrier to those bands. It stays at the defect here, since this thin cell's gap is wider or its own atoms hold it."], "conventions": "Edges, levels and orbitals count from each functional's own valence edge of Si, where that layer comes nearest to the bare defect. A built-in field makes that edge vary with depth, which moves any energy that changes the charge. A binding energy is what it takes to remove the passivant, and a reaction energy is negative where passivation gives energy off. A solid element has its r²SCAN structure, with rVV10 for As, a dense k-mesh, and no spin unless it's Cr, Mn, Fe, Co or Ni. An energy at an edge or at mid-gap has the Fermi level there in Si, and each defect in its lowest held charge. Atoms keep their numbers in the clean stack, added ones follow those, and z runs across the layers. Each near atom is at its periodic image nearest the defect, so a bond may cross the cell's edge. An IAO charge is an atom's charge in our DFT code's intrinsic atomic orbitals.", "band_edges_eV": {"HSE06": {"Si": {"valence": 0.0, "conduction": 1.13}, "amorphous Al₂O₃": {"valence": -3.43, "conduction": 2.01}}, "HISS": {"Si": {"valence": 0.0, "conduction": 1.41}, "amorphous Al₂O₃": {"valence": -3.88, "conduction": 2.63}}, "TASK": {"Si": {"valence": 0.0, "conduction": 1.0}, "amorphous Al₂O₃": {"valence": -3.11, "conduction": 3.01}}, "r²SCAN": {"Si": {"valence": 0.0, "conduction": 0.76}, "amorphous Al₂O₃": {"valence": -2.83, "conduction": 1.54}}, "G₀W₀ from HSE06, in the bulk crystal, on HSE06's scale, with no like correction to the defect's levels": {"known_error": "G₀W₀'s edges aren't shown to be better than the hybrids'. It has no vertex terms or vibrations, its gap of Si is 1.41 eV, or 26% over the 1.12 measured at room temperature, and a start from r²SCAN made seven crystals' gaps 6 to 15% narrower.", "Si": {"valence": -0.55, "conduction": 0.86}}}, "reaction_energy_at_mid-gap_eV": {"exchanging atoms with grey As and Si": {"HSE06": -0.81, "HISS": -0.81, "r²SCAN": -0.94}}, "effect on the gap of Si": {"bare, it has a deep level in the gap; with the passivant, it has a deep level in the gap": ["HSE06", "HISS", "TASK"], "bare, it has a deep level in the gap; with the passivant, it has the charge −1 across the gap, as a fixed charge or an ionised acceptor": ["r²SCAN"]}, "lowest_held_charges_as_the_Fermi_level_rises_through_that_gap": {"bare": {"HSE06": ["+1", "0", "−1"], "HISS": ["+1", "0", "−1"], "TASK": ["+1", "0", "−1"], "r²SCAN": ["0", "−1"]}, "passivated": {"HSE06": ["0", "−1"], "HISS": ["0", "−1", "−2"], "TASK": ["−1", "−2"], "r²SCAN": ["−1"]}}, "charge_transition_levels_eV": {"bare": {"+1/0": {"HSE06": 0.31, "HISS": 0.41, "TASK": 0.02, "r²SCAN": -0.02}, "0/−1": {"HSE06": 0.62, "HISS": 0.89, "TASK": 0.35, "r²SCAN": 0.39}}, "passivated": {"0/−1": {"HSE06": 0.09, "HISS": 0.23, "TASK": -0.58, "r²SCAN": -0.25}, "−1/−2": {"HSE06": 1.13, "HISS": 1.4, "TASK": 0.88, "r²SCAN": 0.85}}}, "agreement_of_the_functionals": {"all_give_the_reaction_with_the_elements_one_sign": true}, "bare_at_mid-gap_in_HSE06": [{"charge": "0", "net_spin_moment_mu_B": 1, "atoms": [{"atom": "Si2", "bonds_angstrom": {"O116": 1.659, "Si10": 2.328, "Si9": 2.348}, "bond_angles_degrees": [109.1, 109.6, 111.5], "iao_charge": 0.51, "iao_charge_in_the_clean_stack": 0.67}], "largest_move_of_a_host_atom_angstrom": {"within 5 Å": 0.07, "beyond": 0.04}, "hirshfeld_spins": {"Si2": 0.54}, "hyperfine_couplings_MHz": [{"atom": "Si2", "isotope": "Si-29", "isotropic": -415.4, "principal_values": [-544.4, -352.6, -349.2]}, {"atom": "Si10", "isotope": "Si-29", "isotropic": -36.3, "principal_values": [-50.7, -30.2, -28.0]}, {"atom": "O147", "isotope": "O-17", "isotropic": -31.8, "principal_values": [-39.7, -27.9, -27.9]}, {"atom": "Si9", "isotope": "Si-29", "isotropic": -28.0, "principal_values": [-39.5, -23.4, -21.2]}], "localised_orbitals": [{"eV": -0.1, "spin": "up", "filling": 1.0, "share_on_the_near_atoms": 0.72, "largest_shares": {"Si2": 0.36, "Si10": 0.08, "Si9": 0.06}}, {"eV": 1.5, "spin": "down", "filling": 0.0, "share_on_the_near_atoms": 0.49, "largest_shares": {"Si2": 0.22, "Si9": 0.05, "Si10": 0.04, "Si17": 0.03}}], "included_correction_for_periodic_images_eV": 0.0}], "passivated_in_HSE06": [{"charge": "0", "net_spin_moment_mu_B": 0, "atoms": [{"atom": "As256", "bonds_angstrom": {"O116": 2.026, "Si10": 2.379, "Si9": 2.436}, "bond_angles_degrees": [102.0, 104.3, 106.6], "iao_charge": 0.31}, {"atom": "O152", "bonds_angstrom": {"Al145": 1.742, "Al162": 1.838, "Al172": 1.854}, "bond_angles_degrees": [94.4, 109.2, 141.0], "iao_charge": -0.91, "iao_charge_in_the_clean_stack": -0.87}, {"atom": "Al253", "bonds_angstrom": {"O247": 1.749, "O165": 1.8, "O147": 1.829, "O116": 1.907}, "bond_angles_degrees": [89.0, 102.1, 113.6, 114.6, 118.9, 119.1], "iao_charge": 1.37, "iao_charge_in_the_clean_stack": 1.37}, {"atom": "O227", "bonds_angstrom": {"Al181": 1.766, "Al226": 1.77, "Al162": 1.95}, "bond_angles_degrees": [106.0, 115.6, 135.8], "iao_charge": -0.9, "iao_charge_in_the_clean_stack": -0.88}], "new_bonds_angstrom": {"Si9–As256": 2.44, "Si10–As256": 2.38, "O116–Al253": 1.91, "O116–As256": 2.03}, "broken_bonds_angstrom": {"O152–Al253": 2.92, "O227–Al253": 3.21}, "largest_move_of_a_host_atom_angstrom": {"within 5 Å": 0.98, "beyond": 0.21}, "localised_orbitals": [{"eV": 1.26, "spin": "both", "filling": 0.0, "share_on_the_near_atoms": 0.55, "largest_shares": {"As256": 0.23, "O116": 0.08, "Si9": 0.04, "Si21": 0.04}}], "included_correction_for_periodic_images_eV": -0.11}, {"charge": "−1", "net_spin_moment_mu_B": 1, "atoms": [{"atom": "As256", "bonds_angstrom": {"Si10": 2.356, "Si9": 2.361}, "bond_angles_degrees": [104.5], "iao_charge": -0.06}, {"atom": "Al132", "bonds_angstrom": {"O236": 1.832, "O164": 1.854, "O178": 1.904, "O198": 1.906, "O201": 1.949}, "iao_charge": 1.3, "iao_charge_in_the_clean_stack": 1.29}, {"atom": "O186", "bonds_angstrom": {"Al212": 1.76, "Al174": 1.781, "Al168": 2.168}, "bond_angles_degrees": [86.8, 110.8, 162.4], "iao_charge": -0.9, "iao_charge_in_the_clean_stack": -0.9}, {"atom": "O152", "bonds_angstrom": {"Al145": 1.745, "Al162": 1.827, "Al172": 1.846}, "bond_angles_degrees": [94.2, 110.0, 143.3], "iao_charge": -0.91, "iao_charge_in_the_clean_stack": -0.87}, {"atom": "Al253", "bonds_angstrom": {"O116": 1.743, "O247": 1.774, "O165": 1.819, "O147": 1.856}, "bond_angles_degrees": [98.1, 102.4, 108.0, 114.3, 116.7, 118.1], "iao_charge": 1.36, "iao_charge_in_the_clean_stack": 1.37}, {"atom": "O227", "bonds_angstrom": {"Al181": 1.772, "Al226": 1.773, "Al162": 1.942}, "bond_angles_degrees": [105.6, 115.3, 135.9], "iao_charge": -0.9, "iao_charge_in_the_clean_stack": -0.88}], "new_bonds_angstrom": {"Si9–As256": 2.36, "Si10–As256": 2.36, "O116–Al253": 1.74}, "broken_bonds_angstrom": {"Al132–O186": 2.38, "O152–Al253": 3.04, "O227–Al253": 3.26}, "largest_move_of_a_host_atom_angstrom": {"within 5 Å": 1.08, "beyond": 0.39}, "hirshfeld_spins": {"As256": 0.64}, "hyperfine_couplings_MHz": [{"atom": "As256", "isotope": "As-75", "isotropic": 1.3, "principal_values": [-232.2, -228.7, 464.8]}, {"atom": "Si21", "isotope": "Si-29", "isotropic": -37.0, "principal_values": [-43.8, -34.6, -32.7]}, {"atom": "Si18", "isotope": "Si-29", "isotropic": -32.3, "principal_values": [-39.2, -29.5, -28.2]}, {"atom": "O116", "isotope": "O-17", "isotropic": -22.1, "principal_values": [-29.5, -18.5, -18.4]}], "localised_orbitals": [{"eV": -0.43, "spin": "up", "filling": 1.0, "share_on_the_near_atoms": 0.47, "largest_shares": {"As256": 0.26}}, {"eV": 1.24, "spin": "down", "filling": 0.0, "share_on_the_near_atoms": 0.7, "largest_shares": {"As256": 0.43}}], "included_correction_for_periodic_images_eV": 0.08, "near_atoms_angstrom": {"As256": [0.43, -0.58, 0.16], "Si10": [1.31, 1.19, 1.45], "O116": [-1.39, 1.72, -0.98], "Si9": [-1.28, -1.5, 1.51], "O147": [-1.17, -0.54, -2.47], "Al253": [-1.13, 1.3, -2.65], "Si3": [-2.59, 2.43, -0.14], "Si7": [2.32, 2.83, 0.06], "O125": [2.7, 2.19, -1.36], "Si20": [-0.09, 2.56, 2.74], "Al182": [-2.82, -1.23, -2.22], "Al145": [-0.13, -1.66, -3.45], "Si21": [2.78, -0.21, 2.68], "Si1": [-2.92, -2.59, 0.19], "Si17": [-2.73, -0.16, 2.8], "O165": [0.39, 1.94, -3.43], "Si18": [0.08, -2.93, 2.78], "O247": [-2.4, 2.07, -3.62], "O152": [0.01, -0.54, -4.79], "Al172": [1.85, -0.47, -4.71], "Al226": [0.41, 2.28, -5.24], "O227": [-1.07, 1.55, -5.9], "Al181": [-2.58, 2.36, -5.45], "Al162": [-0.56, -0.22, -6.49], "O198": [-1.83, -1.36, -7.03], "Al132": [-2.53, -1.66, -8.78], "O201": [-3.06, -3.42, -8.13], "O178": [-0.79, -2.38, -9.08], "Al212": [-0.66, 1.32, -9.37], "O236": [-3.66, -0.23, -8.92], "O186": [-1.37, -0.09, -10.15], "Al174": [-0.15, -1.37, -10.35], "Al168": [-3.22, 1.03, -10.23], "O164": [-3.15, -2.45, -10.33]}}, {"charge": "−2", "net_spin_moment_mu_B": 0, "atoms": [{"atom": "As256", "bonds_angstrom": {"Si9": 2.33, "Si10": 2.334}, "bond_angles_degrees": [101.7], "iao_charge": -0.42}, {"atom": "Al132", "bonds_angstrom": {"O236": 1.833, "O164": 1.857, "O198": 1.899, "O178": 1.9, "O201": 1.947}, "iao_charge": 1.3, "iao_charge_in_the_clean_stack": 1.29}, {"atom": "O186", "bonds_angstrom": {"Al212": 1.76, "Al174": 1.781, "Al168": 2.166}, "bond_angles_degrees": [86.8, 110.9, 162.3], "iao_charge": -0.9, "iao_charge_in_the_clean_stack": -0.9}, {"atom": "O152", "bonds_angstrom": {"Al145": 1.752, "Al162": 1.821, "Al172": 1.838}, "bond_angles_degrees": [94.1, 110.9, 144.1], "iao_charge": -0.91, "iao_charge_in_the_clean_stack": -0.87}, {"atom": "Al253", "bonds_angstrom": {"O116": 1.728, "O247": 1.784, "O165": 1.826, "O147": 1.837}, "bond_angles_degrees": [101.4, 102.0, 106.8, 114.2, 115.9, 117.1], "iao_charge": 1.36, "iao_charge_in_the_clean_stack": 1.37}, {"atom": "O227", "bonds_angstrom": {"Al181": 1.773, "Al226": 1.777, "Al162": 1.939}, "bond_angles_degrees": [105.6, 115.2, 135.7], "iao_charge": -0.9, "iao_charge_in_the_clean_stack": -0.88}], "new_bonds_angstrom": {"Si9–As256": 2.33, "Si10–As256": 2.33, "O116–Al253": 1.73}, "broken_bonds_angstrom": {"Al132–O186": 2.4, "O152–Al253": 3.07, "O227–Al253": 3.28}, "largest_move_of_a_host_atom_angstrom": {"within 5 Å": 1.11, "beyond": 0.44}, "localised_orbitals": [{"eV": 0.94, "spin": "both", "filling": 1.0, "share_on_the_near_atoms": 0.77, "largest_shares": {"As256": 0.49}}], "included_correction_for_periodic_images_eV": 0.38}], "higher_forms_with_the_passivant": {"charge 0": {"r²SCAN": [{"eV_higher": 0.37, "net_spin_moment_mu_B": 0, "new_bonds_angstrom": {"Si9–As256": 2.42, "Si10–As256": 2.38, "O116–As256": 1.86}}]}}, "charges_tried_and_not_held_with_the_passivant": {"r²SCAN": {"−3": "an electron lay in the stack's own empty states, wholly or in part", "−4": "an electron lay in the stack's own empty states, wholly or in part"}}, "run_times": ["r²SCAN relaxation in our DFT code, 12 runs (254 to 255 atoms): 63 to 571 s each on 16 vCPUs (AMD EPYC, Intel Xeon).", "search of the defect's forms with the learned potential PET-MAD, 2 runs (254 atoms): 393 to 774 s each on 16 vCPUs (AMD EPYC).", "r²SCAN single point with a search for lower states in our DFT code, 4 runs (254 to 255 atoms): 123 to 376 s each on 16 vCPUs (AMD EPYC, Intel Xeon).", "r²SCAN rough single points on the proposed forms in our DFT code, 5 runs (254 atoms): 62 to 119 s each on 16 vCPUs (AMD EPYC, AMD EPYC 9755, Intel Xeon).", "HSE06 relaxation in our DFT code (255 atoms): 289 s on 16 vCPUs (AMD EPYC).", "HSE06 single point with a search for lower states in our DFT code (255 atoms): 433 s on 32 vCPUs (AMD EPYC).", "HSE06 relaxation in our DFT code, 4 runs (254 atoms): 17 to 23 s each on one H200.", "HSE06 single point with a search for lower states in our DFT code, 3 runs (254 atoms): 29 to 40 s each on one H200.", "r²SCAN relaxation in our DFT code, 12 runs (254 to 255 atoms): 11 to 18 s each on one H100.", "r²SCAN single point with a search for lower states in our DFT code, 5 runs (254 atoms): 12 to 19 s each on one H100.", "HSE06 relaxation in our DFT code, 4 runs (254 atoms): 17 to 27 s each on one H100.", "HSE06 single point with a search for lower states in our DFT code, 3 runs (254 atoms): 33 to 36 s each on one H100.", "HISS single point with a search for lower states in our DFT code, 3 runs (254 atoms): 46 to 69 s each on one H200.", "HISS single point with a search for lower states in our DFT code (255 atoms): 512 s on 32 vCPUs (AMD EPYC).", "TASK single point with a search for lower states in our DFT code, 4 runs (254 to 255 atoms): 87 to 234 s each on 16 vCPUs (AMD EPYC, Intel Xeon).", "HISS single point with a search for lower states in our DFT code, 3 runs (254 atoms): 48 to 51 s each on one H100.", "TASK single point with a search for lower states in our DFT code, 3 runs (254 atoms): 11 to 14 s each on one H100."]}